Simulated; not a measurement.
{"formula": "Si3N4", "space_group": "P6_3/m", "property": "Seebeck coefficient against doping and temperature", "of": {"carriers": "electrons"}, "method": {"name": "Boltzmann equation at a constant relaxation time, on HSE06's bands with spin–orbit coupling, as our own script fitted them to its levels and r²SCAN's", "program": "The DFT code and BoltzTraP2 26.3.1", "known_error": "In our only tests with gaps over 1 eV in r²SCAN, on three oxides and TiCoSb, whose gaps reach 2.2 eV, it fell short of all 14 measured coefficients, typically by a third."}, "notes": ["BoltzTraP2 interpolated the bands from 168 k-points that symmetry leaves distinct, and misses further points near the edges by about 3 meV.", "Each mass is that of one parabolic band with as many electrons and the same conductivity or Seebeck coefficient.", "The values without an axis are for grains of all orientations side by side.", "While one sign of carrier conducts, the coefficient depends on how the relaxation time changes with energy, and not on its length. The second set of values has scattering in proportion to the density of states, which in doped crystals missed measurements by more, nearly always falling short, and sometimes had the wrong sign.", "Doping only moves the Fermi level in the static crystal's bands, which is crude at 10²¹ per cm³. Phonon drag and polarons are left out, and whether the crystal can be so doped or so heated isn't calculated.", "The remaining notes are on the crystal's structure and ground state.", "The gap in r²SCAN is typically 20 to 30% too narrow, by our tests."], "structure": {"cell": {"a": 7.606, "c": 2.906}, "sites": [["Si", "6h", 0.1754, 0.406, 0.25], ["N", "2c", "1/3", "2/3", 0.25], ["N", "6h", 0.3303, 0.2991, 0.25]], "relaxed_in": "r²SCAN", "starting_structure": "a measured one from the Crystallography Open Database"}, "values": {"net_doping_per_cm3": [1e+18, 1e+19, 1e+20, 1e+21], "seebeck_coefficient_microvolt_per_K": {"300 K": [-454, -260, -100, -65], "600 K": [-564, -368, -194, -120], "900 K": [-667, -470, -287, -167]}, "seebeck_coefficient_with_scattering_by_density_of_states_microvolt_per_K": {"300 K": [-402, -212, -66, 54], "600 K": [-493, -296, -115, 26], "900 K": [-554, -357, -167, -16]}, "seebeck_coefficient_by_axis_microvolt_per_K": {"a": {"300 K": [-451, -257, -95, -82], "600 K": [-561, -365, -192, -134], "900 K": [-668, -472, -290, -171]}, "c": {"300 K": [-454, -261, -101, -61], "600 K": [-565, -369, -194, -116], "900 K": [-666, -470, -286, -166]}}, "conductivity_over_relaxation_time_1e18_per_ohm_m_s": {"300 K": [0.058, 0.57, 5.6, 40], "600 K": [0.054, 0.54, 5.2, 37], "900 K": [0.046, 0.46, 4.4, 34]}, "conductivity_over_relaxation_time_by_axis_1e18_per_ohm_m_s": {"a": {"300 K": [0.02, 0.2, 1.9, 13], "600 K": [0.018, 0.18, 1.7, 13], "900 K": [0.016, 0.15, 1.5, 12]}, "c": {"300 K": [0.13, 1.3, 13, 94], "600 K": [0.13, 1.3, 12, 86], "900 K": [0.11, 1.1, 10, 79]}}, "fermi_level_above_the_conduction_band_bottom_eV": {"300 K": [-0.07, -0.01, 0.1, 0.31], "600 K": [-0.2, -0.08, 0.07, 0.28], "900 K": [-0.37, -0.19, 0.0, 0.23]}, "conductivity_mass_in_electron_masses": {"300 K": [0.49, 0.49, 0.5, 0.71], "600 K": [0.52, 0.52, 0.54, 0.76], "900 K": [0.61, 0.62, 0.64, 0.83]}, "seebeck_mass_in_electron_masses": {"300 K": [0.73, 0.74, 0.77, 2.2], "600 K": [0.87, 0.88, 0.98, 2.3], "900 K": [1.3, 1.3, 1.4, 2.4]}, "highest_power_factor_over_relaxation_time_1e10_W_per_m_K2_s": {"300 K": 17, "600 K": 53, "900 K": 95}, "doping_at_that_power_factor_per_cm3": {"300 K": 1e+21, "600 K": 1e+21, "900 K": 1e+21}, "seebeck_coefficient_at_that_power_factor_microvolt_per_K": {"300 K": -65, "600 K": -120, "900 K": -167}, "with_a_coefficient_of_at_least_100_microvolt_per_K": {"highest_power_factor_over_relaxation_time_1e10_W_per_m_K2_s": {"300 K": 5.7}, "doping_at_that_power_factor_per_cm3": {"300 K": 7e+19}, "seebeck_coefficient_at_that_power_factor_microvolt_per_K": {"300 K": -119}}, "gap_of_these_bands_eV": 5.77}, "ground_state": {"method": "r²SCAN", "program": "dft", "energy_above_hull_meV_per_atom": 0, "magnetic_order": "none"}, "notes_on_the_results": {"notes": ["The bands are r²SCAN's, corrected by a fit to HSE06's own levels at 43 k-points. Near the edges the fit misses a point that is left out of it by about 2 meV, on average.", "The bands have a gap of 5.77 eV, against a gap of 4.99 eV in r²SCAN with spin–orbit coupling.", "Within 0.3 eV of their bottom, the conduction bands have minima at Γ (one valley) and at a point near k = (0, 0, 0.45) (2 valleys, shared by 2 bands, 0.26 eV higher). Here k is in the reciprocal axes of the conventional cell. Valleys with a barrier of under 15 meV between them count as one.", "The highest power factor is sought among the dopings of 10¹⁷ to 10²¹ per cm³ that give the coefficient the carriers' own sign, and leave the Fermi level within 0.5 eV of the gap. At 300, 600 and 900 K it is still rising at one of those limits. At 300 K its coefficient is under 100 μV/K in size, so the carriers' own conduction of heat would leave a poor thermoelectric."]}, "run_times": {"this_property": ["r²SCAN+SOC single point with band energies, 6 runs (14 atoms, 72 k-points): from 13 s (bands at 11 k-points) to 49 s (bands at 99 k-points) on 16 vCPUs, summing to 2.5 min.", "Gaussian-process model of a hybrid's correction to the bands, 3 runs: 1 to 2 s each on 4 vCPUs (AMD EPYC), summing to 5 s.", "HSE06+SOC single point with band energies, 2 runs (14 atoms, 63 k-points, light settings): 4.5 min (bands at 18 k-points) and 5.1 min (bands at 13 k-points) on 16 vCPUs (AMD EPYC).", "BoltzTraP2, band interpolation and Boltzmann transport (14 atoms, 9 bands, 168 irreducible k-points): 7 s on 4 vCPUs (Intel Xeon).", "BoltzTraP2, band interpolation and search for valleys (14 atoms, 9 bands, 168 irreducible k-points): 17 s on 4 vCPUs (Intel Xeon).", "Together these used 3.2 vCPU-hours."]}}